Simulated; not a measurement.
{"property": "capture of carriers at a defect's level", "host": "wurtzite AlN", "formula": "AlN", "space_group": "P6_3mc", "defect": "Re on a site of Al", "symbol": "Re_Al", "level": "(+4/+3)", "series": ["Capture at the levels of Re_Al in wurtzite AlN", "Capture at the (+4/+3) level of Re_Al in wurtzite AlN, alone and with a neighbouring defect", "Capture at the (+4/+3) level of defects on a site of Al in wurtzite AlN", "Capture at the (+4/+3) level of Re on a cation's site, in several hosts"], "method": "Every value is calculated by DFT, and not measured, in our plane-wave PAW DFT code. Each is under its method's name: the screened hybrid HSE06; DD-r²SCAN, which is r²SCAN with a share of 1/ε∞ = 0.236 of unscreened exact exchange; the middle-range hybrid HISS; or plain r²SCAN, whose gap is too narrow. The cell has 160 sites, on r²SCAN's lattice, with one mean-value k-point and smooth cutoffs centred on 480 eV (HSE06 and HISS) and 510 eV (DD-r²SCAN and r²SCAN). Each charge's start came from a search of many sites, shapes and spins in r²SCAN and HSE06. HSE06 relaxed those starts. To find two states that a downhill path joins, one charge's structure is then given the other charge and relaxed. Each method relaxed both states at those spins, and followed each along the line through the minima, with closed shells kept unpolarised. Lower electronic states were searched for at both minima's structures, and not at the other points. The points take a looser SCF tolerance than the default, which moved a test's energy by under 0.2 meV. Where the carrier leaves its orbital on the defect, the difference of the two curves is extended as a straight line. Levels have Kumagai and Oba's correction (Phys. Rev. B 89, 195205), and count from that method's own band edges. The ions beyond the cell are added, as a second vibration that a point charge displaces, to the relaxation energies, Huang–Rhys factors, light, barriers and cross-sections. Cross-sections follow Alkauskas, Yan and Van de Walle (Phys. Rev. B 90, 075202), on each method's anharmonic curves. All take HSE06's electron–phonon coupling with the bands within 26 meV of the edge, uncorrected for the cell's charge, and a point charge's Sommerfeld factor at HSE06's harmonic mean mass. That analysis is by our own code. There is no spin–orbit coupling, dispersion term, vibrational entropy or narrowing of the gap by vibrations.", "lab_check": {"result": "This kind missed most of the marks that were set before it was compared with measurements. Only its levels passed. The figures are HSE06's, mostly for Si, Ge and GaN, and no gate oxide or silicon nitride was checked.", "levels": "Passed in HSE06 and DD-r²SCAN, and missed in the other two. 55 of 57 were found, and missed by 0.13 eV on average (10% of the gap), and by up to 0.67. DD-r²SCAN's missed by 0.13, HISS's by 0.18 and r²SCAN's by 0.28. Differences within a host missed by 0.14 eV, which is 90% of their mean size, though those over 0.2 eV had the right sign in 93% of pairs. The only three in oxides (Ga₂O₃ and ZnO) were all about 0.4 eV too shallow (34 to 71% of their depth). HSE06's gaps of GaN and AlN are 8% too narrow, and the other hybrids' 5 to 16% too wide. Oxides' gaps may be further off.", "relaxation_energies": "Missed. 20 were too large by 0.17 eV on average (53% of the measured mean), as an offset and not a factor, and the other hybrids' were larger still. In GaN about 0.07 eV of that comes from how the measured ones are defined. Changes within a host were good to 28%, and those over 0.1 eV had the right sign in 96% of pairs. Ten phonon energies were 37% too low, largely as they leave out the ions beyond the cell.", "light": "Missed. All 16 energies were too low, by 0.45 eV on average (17%; DD-r²SCAN's missed by 12% and HISS's by 11%) and by up to 1.3 in ZnO, though changes over 0.2 eV within a host all had the right sign. Ten widths in GaN were within 11% on average, but their order was unreliable.", "cross_sections": "Missed badly. 30 of 44 got a value. The 16 that release under three times their relaxation energy were off by a median factor of 10, and by up to 10⁵. The other 14 were off by a median factor of about 6,000, and by up to 10¹⁰ or more, nearly all too low, as were all 7 at attractive centres.", "barriers": "Missed. The cross-sections' own had a value for only 11, which missed by 0.02 eV on average, or as much as their size. Of the 16 classical barriers on the curves, 8 were under 0.1 eV, and the rest were 0.12 to 2.3 eV. So a high barrier or a small cross-section here doesn't show that the real capture is slow."}, "known_error": "A random sample, of 69 levels of 25 defects, was repeated in HSE06 in a cell about twice as large, at one k-point. In gaps over 2 eV the levels moved by 0.3% of the gap on average, the relaxation energies by 1.5% of their mean and the barriers by 5% of theirs. In narrower gaps those were 1.3%, 7% and 27%, the last mostly in a few cases. Cross-sections typically moved under twofold, but at worst by over 10⁵ (in Ge). By the later, fuller set of those repeats, about one in nine distances between the minima, and one in seven Huang–Rhys factors, moved by 10% or more. Searching 26 crossings in all coordinates changed their barriers by about 20% of their mean, and lowered 5 by over 0.1 eV. In a small cell, VASP's HSE06 repeated 172 sums of the two relaxation energies to 0.3% of their mean in the wider gaps, and to 0.5% in the narrower. In one more it ended in another electronic state, and was 55% higher. A barrier that rests on an extended curve is rough. Searching 47 defects again, with three times the random moves, found a state that was over 0.1 eV lower at 5 of their 154 stable charges (3%), all in oxides.", "definitions": "Q is the mass-weighted distance along the straight line from the higher charge's minimum (x = 0) to the lower's (x = 1). A charge's relaxation energy is its energy at the other's structure above its own minimum. Its phonon energy is from the cell's curvature along Q about that minimum, and its Huang–Rhys factor counts the phonons in its relaxation. A barrier on the curves is the least classical energy at which the two states meet, with the carrier at its band's edge. Tunnelling or a crossing off the line can make a real activation energy far lower, and a repulsive centre's field adds to it. Marcus's is (released − λ)²/4λ, for the mean relaxation energy λ, where the two are within twofold. A capture is inverted if it releases more than the final charge's relaxation energy. Light's energies are vertical ones, between the level and that band's edge. They're given where they lie in the gap and both charges keep the carrier on the defect, and don't show that it glows. A width is at half height, for a Gaussian. It takes one vibration along the line for all those in the cell, and so is narrower than they would give wherever soft and stiff ones both take part. A cross-section is for direct capture by many phonons alone, into one final structure, and is the coefficient over √(3kT/m), with the density-of-states mass. It leaves out capture through excited or hydrogen-like states, other vibrations, Auger capture and light, so a real one can be far larger. The carrier is taken to be in its band, though many oxides trap holes by themselves. A host's atom between the sites, with an empty site beside it, has sometimes just swung aside by about 1 Å, with its bonds whole. A small v is a vacancy.", "notes_with_values_in_HSE06_unless_they_name_another_method": ["Some of these results are doubtful; see the notes after them."], "band_gap_eV": {"HSE06": 5.59, "DD-r²SCAN": 6.65, "HISS": 6.62, "r²SCAN": 4.91}, "level_above_valence_band_eV": {"HSE06": 0.1, "DD-r²SCAN": 0.45, "HISS": 0.33, "r²SCAN": -0.32}, "distance_between_the_minima_u½Å": {"HSE06": 1.22, "DD-r²SCAN": 1.2, "HISS": 1.25, "r²SCAN": 1.11}, "longest_move_of_an_atom_Å": {"HSE06": 0.07, "DD-r²SCAN": 0.07, "HISS": 0.08, "r²SCAN": 0.07}, "part_of_each_relaxation_energy_from_ions_beyond_the_cell_eV": 0.2, "states": [{"charge": 4, "net_spin_μB": 0, "structure_in_HSE06": "One Re lies on a 4-fold site of Al, with 4 N at 1.81 Å.", "relaxation_energy_eV": {"HSE06": 0.74, "DD-r²SCAN": 0.78, "HISS": 0.83, "r²SCAN": 0.64}, "phonon_energy_meV": {"HSE06": 56, "DD-r²SCAN": 59, "HISS": 59, "r²SCAN": 56}, "Huang_Rhys_factor": {"HSE06": 11.0, "DD-r²SCAN": 12.0, "HISS": 13.0, "r²SCAN": 9.6}}, {"charge": 3, "net_spin_μB": 1, "structure_in_HSE06": "One Re lies on a 4-fold site of Al, with 4 N at 1.84 to 1.88 Å.", "relaxation_energy_eV": {"HSE06": 0.76, "DD-r²SCAN": 0.81, "HISS": 0.86, "r²SCAN": 0.69}, "phonon_energy_meV": {"HSE06": 57, "DD-r²SCAN": 60, "HISS": 59, "r²SCAN": 58}, "Huang_Rhys_factor": {"HSE06": 12.0, "DD-r²SCAN": 12.0, "HISS": 13.0, "r²SCAN": 10.0}}], "electron_capture": {"reaction": "Re_Al(+4) + e⁻ → Re_Al(+3)", "centre": "attractive", "energy_released_eV": {"HSE06": 5.49, "DD-r²SCAN": 6.2, "HISS": 6.29, "r²SCAN": 5.22}, "barrier_rests_on_an_extended_curve_in": "HSE06, DD-r²SCAN, HISS and r²SCAN", "barrier_on_the_curves_eV": {"HSE06": "over 2.5", "DD-r²SCAN": "over 2.5", "HISS": "over 2.5", "r²SCAN": "over 2.5"}, "Marcus's_barrier_eV": {"HSE06": "over 2.5", "DD-r²SCAN": "over 2.5", "HISS": "over 2.5", "r²SCAN": "over 2.5"}, "emitted_light_eV": {"HSE06": 4.73, "DD-r²SCAN": 5.4, "HISS": 5.43, "r²SCAN": 4.53}, "its_width_at_0_K_eV": {"HSE06": 0.54, "DD-r²SCAN": 0.56, "HISS": 0.58, "r²SCAN": 0.54}, "doubts_on_the_cross_section": "In HSE06 the capture releases over three times its relaxation energy, where one vibration gives far too little, and other routes usually take over. An attractive centre often captures much faster through its hydrogen-like states.", "direct_multiphonon_cross_section_at_300_K_cm²": {"HSE06": "under 1e-24", "DD-r²SCAN": "under 1e-24", "HISS": "under 1e-24", "r²SCAN": "under 1e-24"}, "in_HSE06": {"coupling_eV_per_u½Å": 0.044, "coupling_taken_at": "Re_Al(+3)", "Sommerfeld_factor_at_300_K": 43.0}}, "hole_capture": {"reaction": "Re_Al(+3) + h⁺ → Re_Al(+4)", "centre": "repulsive", "energy_released_eV": {"HSE06": 0.1, "DD-r²SCAN": 0.45, "HISS": 0.33, "r²SCAN": -0.32}, "barrier_on_the_curves_eV": {"DD-r²SCAN": 0.04, "HISS": 0.08}, "Marcus's_barrier_eV": {"HSE06": 0.14, "DD-r²SCAN": 0.04, "HISS": 0.08, "r²SCAN": 0.36}, "absorbed_light_that_frees_the_carrier_eV": {"HSE06": 0.87, "DD-r²SCAN": 1.25, "HISS": 1.19, "r²SCAN": 0.38}, "doubts_on_the_cross_section": "A point charge overstates the repulsion of so heavy or weakly screened a carrier.", "direct_multiphonon_cross_section_at_300_K_cm²": {"HSE06": "under 1e-24", "DD-r²SCAN": "under 1e-24", "HISS": "under 1e-24", "r²SCAN": "under 1e-24"}, "in_HSE06": {"coupling_eV_per_u½Å": 0.0011, "coupling_taken_at": "Re_Al(+4)", "Sommerfeld_factor_at_300_K": 3.2e-08}}, "agreement_between_methods": {"the_level_lies": {"in the gap's lower half": "HSE06, DD-r²SCAN and HISS", "outside the gap": "r²SCAN"}, "the_lower_barrier_on_the_curves_is": {"the hole's": "HSE06, DD-r²SCAN, HISS and r²SCAN"}, "the_electron's_capture_is": {"inverted": "HSE06, DD-r²SCAN, HISS and r²SCAN"}, "the_hole's_capture_is": {"not inverted": "HSE06, DD-r²SCAN, HISS and r²SCAN"}, "range_of_λ_among_the_hybrids_as_percent_of_its_mean": 12}, "atoms_in_HSE06": {"orbital_that_takes_the_carrier": "By Löwdin's projections at x = 0.5 and one k-point, which can make like atoms differ, it has 52% on Re1 (mostly d), 9% on N1 (mostly p), 9% on N2 (mostly p), 6% on N3 (mostly p) and 6% on N4 (mostly p), and 1% on the half of the atoms that is furthest from the defect.", "bonds_and_near_distances_that_change_most_Å_from_+4_to_+3": ["Al1–N2 2.103 → 1.991", "N1–Re1 1.809 → 1.884", "N1–Al5 2.086 → 2.012", "N3–Al3 2.045 → 1.976", "N4–Al2 2.046 → 1.977", "N1–Al4 2.081 → 2.016"], "columns": "atom | place at x = 0, in Å from the defect's middle | move to x = 1, in Å | moments at x = 0 and 1, in μB | Bader charges likewise", "nearest_atoms": ["Re1 | 0.00 0.00 0.00 | 0.00 -0.03 -0.04 | 0.00 0.65 | 2.46 2.25", "N1 | 0.00 0.00 1.81 | 0.00 0.00 0.04 | 0.00 0.07 | -1.74 -1.89", "N2 | 0.00 1.73 -0.52 | 0.00 0.04 -0.04 | 0.00 0.07 | -1.76 -1.90", "N3 | 1.50 -0.87 -0.52 | 0.07 0.00 0.00 | 0.00 0.04 | -1.76 -1.87", "N4 | -1.50 -0.87 -0.52 | -0.07 0.00 0.01 | 0.00 0.03 | -1.76 -1.87", "Al1 | 0.00 1.82 -2.62 | 0.00 0.01 0.07 | 0.00 0.01 | 2.48 2.49", "Al2 | -3.22 0.06 0.08 | 0.01 0.00 0.01 | 0.00 0.01 | 2.48 2.48", "Al3 | 3.22 0.06 0.08 | -0.01 0.00 0.01 | 0.00 0.01 | 2.48 2.48", "Al4 | -1.67 -0.96 2.60 | 0.04 0.02 -0.02 | 0.00 0.01 | 2.48 2.48", "Al5 | 0.00 1.93 2.60 | 0.00 -0.06 -0.03 | 0.00 0.01 | 2.48 2.48"]}, "curves_in_HSE06": {"columns": "x | Q in u½Å | the cell's energy in eV above its own minimum, of Re_Al(+4) | of Re_Al(+3). Brackets mark a point that the curve leaves out, as one charge's electrons are changing their state there or before it, and a dash one that wasn't obtained.", "points": ["-2.08 | -2.53 | 2.610 | –", "-1.55 | -1.88 | 1.408 | –", "-1.02 | -1.25 | 0.607 | –", "-0.50 | -0.61 | 0.144 | (1.213)", "0.00 | 0.00 | 0.000 | 0.563", "0.25 | 0.30 | 0.035 | 0.318", "0.50 | 0.61 | 0.137 | 0.141", "0.75 | 0.91 | 0.305 | 0.035", "1.00 | 1.22 | 0.538 | 0.000", "1.50 | 1.82 | 1.182 | 0.141", "2.03 | 2.46 | 2.118 | 0.601", "2.56 | 3.12 | (3.266) | 1.402", "3.12 | 3.80 | (4.551) | 2.603"]}, "host_crystal": {"primitive_cell_Å": ["3.1071 0.0000 0.0000", "-1.5536 2.6908 0.0000", "0.0000 0.0000 4.9789"], "supercell_matrix": [[-4, 0, 0], [1, -2, 2], [2, 5, 0]], "nearest_image_Å": 12.4, "means_over_directions_in_r²SCAN": {"optical_permittivity": 4.24, "static_permittivity": 8.23, "mean_longitudinal_optical_phonon_meV": 113}, "masses_of_one_band_and_valley_in_HSE06": {"electron": {"density_of_states": 0.3, "harmonic_mean": 0.3}, "hole": {"density_of_states": 1.6, "harmonic_mean": 0.64}}}, "notes_on_the_results": {"notes_with_values_in_HSE06_unless_they_name_another_method": ["In HSE06, DD-r²SCAN, HISS and r²SCAN the charge correction of Re_Al(+4) is large or fits poorly, so the level is less sure.", "In r²SCAN the level lies outside the gap, so one of the two charges would give up its carrier to a band."]}, "run_times": ["HSE06 relaxation and search for lower electronic states in our DFT code, 3 runs (160 atoms): 18 to 37 s each on one H100.", "HSE06 in our DFT code: both charges' relaxations, the points of both curves, and the searches for lower electronic states (160 atoms): 128 s on one H100.", "HSE06 relaxation of the perfect supercell, and band edges in the primitive cell, in our DFT code (160 atoms): 16 s on one H200.", "HSE06 electron–phonon couplings with the band edges in our DFT code (160 atoms): 93 s on one H100.", "DD-r²SCAN in our DFT code: both charges' relaxations, the points of both curves, and the searches for lower electronic states (160 atoms): 171 s on one H100.", "DD-r²SCAN relaxation of the perfect supercell, and band edges in the primitive cell, in our DFT code (160 atoms): 17 s on one H200.", "HISS in our DFT code: both charges' relaxations, the points of both curves, and the searches for lower electronic states (160 atoms): 186 s on one H100.", "HISS relaxation of the perfect supercell, and band edges in the primitive cell, in our DFT code (160 atoms): 34 s on one H200.", "r²SCAN in our DFT code: both charges' relaxations, the points of both curves, and the searches for lower electronic states (160 atoms): 495 s on 32 vCPUs (Intel Xeon).", "r²SCAN relaxation of the perfect supercell, and band edges in the primitive cell, in our DFT code (160 atoms): 12 s on one H200."]}